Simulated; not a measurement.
{"formula": "TlPuF4", "space_group": "P4/mmm", "property": "effective masses", "method": {"name": "r²SCAN without spin–orbit coupling or phonons, as the bare bands' conductivity masses, averaged over each edge's carriers at 300 K", "program": "The DFT code and BoltzTraP2 26.3.1"}, "notes": ["A carrier's mass is the harmonic mean over directions.", "The distance to the next band is the least at one k-point, among the states within 0.1 eV of the edge.", "The masses are averaged over magnetic domains.", "The moments are held in their order, which a real crystal may have lost at 300 K. Another order, even of nearly the same energy, can halve or double a heavy mass.", "Values are capped at 50 mₑ. A heavier mass is only rough, and the interpolation's noise can make it far too light.", "In reality an actinide's 5f bands are much changed by spin–orbit coupling and by correlation, which are left out, so the figures for any edge that is made of them are only a rough guide.", "The remaining notes are on the crystal's structure and ground state.", "A partly filled 5f shell has several states in r²SCAN, and a calculation can end in one that is up to 0.1 eV per atom above the lowest, with another gap and another ranking of the magnetic orders.", "r²SCAN puts the filled 5f levels of plutonium too high and the empty ones too low, so the real gap may be much wider than r²SCAN's, as it was by 1.5 to 2 eV in our tests of three dioxides.", "With spin–orbit coupling a gap in r²SCAN is usually too narrow, so it needn't be nearer the real one than the gap without.", "r²SCAN can choose the wrong magnetic order, or give one to a crystal that really has none."], "caution": "Some of these results are doubtful; see the notes after them.", "values": {"electron_mass_mₑ": 17, "electron_masses_by_direction_mₑ": {"in the ab plane": 11, "along c": "over 50"}, "electron_density_of_states_mass_mₑ": 17, "effective_density_of_conduction_states_at_300_K_per_cm3": 1.7e+21, "distance_to_the_next_conduction_band_of_its_spin_eV": 0.17, "hole_mass_mₑ": "over 50", "hole_masses_by_direction_mₑ": {"in the ab plane": "over 50", "along c": "over 50"}, "hole_density_of_states_mass_mₑ": 26, "effective_density_of_valence_states_at_300_K_per_cm3": 3.2e+21, "distance_to_the_next_valence_band_of_its_spin_eV": 0.03}, "structure": {"cell": {"a": 4.018, "c": 6.609}, "sites": [["Tl", "1a", 0, 0, 0], ["Pu", "1d", 0.5, 0.5, 0.5], ["F", "4i", 0, 0.5, 0.3012]], "relaxed_in": "r²SCAN", "starting_structure": "a calculated one, made by putting other elements into a structure from the Materials Project or the Crystallography Open Database and relaxing it with the learned potential PET-OMat"}, "ground_state": {"method": "r²SCAN", "program": "dft", "energy_above_hull_meV_per_atom": 35, "magnetic_order": "antiferromagnetic"}, "notes_on_the_results": {"notes": ["Spin–orbit coupling, which is left out, takes much of r²SCAN's gap, so the real masses may be far from these, and even several times lighter.", "Electrons: 11.3 mₑ in the ab plane and 690 along c, with a harmonic mean of 16.8. Their density-of-states mass, with all bands and valleys, is 16.8 mₑ. At the edge's own wavevector, the next band of its spin lies 0.44 eV higher. Among the states within 0.1 eV of the edge, that vertical distance falls to about 0.17 eV.", "Holes: 54 mₑ in the ab plane and over 24000 along c, with a harmonic mean of 81. Their density-of-states mass, with all bands and valleys, is 25.5 mₑ. At the edge's own wavevector, the next band of its spin lies 0.25 eV lower. Among the states within 0.1 eV of the edge, that vertical distance falls to about 0.03 eV.", "The gap of these bands, 0.83 eV, is well under HSE06's, 2.74, so their edges may be other states than the real ones, or have other shapes.", "The magnetic cell is twice as large as the crystal's primitive cell. That folds the bands, so the next band can be the same one, brought from another wavevector.", "The remaining notes are on the crystal's structure and ground state.", "The ground state's moments on plutonium are the spins alone, without the orbital moments that spin–orbit coupling brings. The real moments on plutonium, and their order, may be quite different, or they may vanish.", "In its magnetic order, a distortion strains the crystal by up to 0.9%, which is averaged out in the structure that is given."], "on_the_method": {"known_error": "We have no test on magnets or on bands as narrow as its electrons' and holes', whose masses depend strongly on the functional, and whose real carriers often hop as small polarons."}}, "run_times": {"this_property": ["r²SCAN single point with band energies, 6 runs (12 atoms, 200 k-points, spin-polarised): from 10 s (bands at 111 k-points) to 45 s (bands at 320 k-points) on 16 vCPUs, summing to 2.4 min.", "BoltzTraP2, band interpolation and Boltzmann transport (12 atoms, 10 bands, 313 irreducible k-points): 5 s on 4 vCPUs (AMD EPYC).", "Together these used 39 vCPU-minutes."]}}